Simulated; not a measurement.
{"fragment": "CHCC(C)CC", "formula": "C6H", "face": "Ru(10-11)", "about": "Part of a network of reactions for the thermal atomic layer deposition of Ru on itself. The slab was cut from the crystal at rev-vdW-DF2's lattice (a = 2.711, c = 4.276 Å), and is 6.5 Å thick, with its lowest 50% of atoms held. In rev-vdW-DF2 its surface energy is 10% above that of the lowest face that was tried, (0001). In rev-vdW-DF2's tests of this slab with Cl, CO and an adatom, a finer k-mesh than the energies' moved an energy of adsorption by up to 0.02 eV (1.0%), a wider cell (where the site was the same) by 0.008 eV (0.4%), and more held layers by 0.09 eV (4.8%), where the percentages are of those energies' mean size.", "method": "Plane-wave PAW DFT. rev-vdW-DF2 made the structures and vibrations, from starts that learned potentials proposed, and r²SCAN+rVV10, optB88-vdW and RPBE are single points on those structures. optB88-vdW is close kin to rev-vdW-DF2, so their agreement shows little, and RPBE has no dispersion, so it binds large fragments too weakly. A star marks what is adsorbed. Each fragment is alone in its cell on a clean face, where a film that grows is crowded and rough. Energies are electronic, with no zero-point energy unless they say so. The slab is Ru56, with its lowest 28 atoms held, in a cell of 0.93 nm² by 22.5 Å, with a dipole correction. Its k-mesh is 2×2 shifted for structures and 3×3 for energies, which are extrapolated from a Gaussian smearing of 0.2 eV. Each energy had a search for lower electronic states. rev-vdW-DF2's also tested for a magnet, and the other methods have spin only where it found one. Free molecules and solids were relaxed in rev-vdW-DF2 too, in cells and meshes of their own, and each method has one cutoff for them and the slab. Atoms count as bonded within 1.22 times the sum of their covalent radii plus 0.1 Å, and hollows of different stacking aren't told apart. Wavenumbers are with the slab held still, so by the reduced mass the stretch of a bond to one of its atoms is too low, by up to about half where that atom is much the lighter.", "search": "The learned potential PET-MAD relaxed 112 starts, which were made by docking it at random sites. It then tried 96 changes to the lowest. Another learned potential relaxed 144 more starts. DFT relaxed 5 of the proposed structures.", "known_errors": ["Against 9 binding energies of H, O and small molecules on Ru, Rh and Ir, derived from measurements, the mean absolute error was 0.33 eV (29% of the mean size) in rev-vdW-DF2, 0.49 (43%) in r²SCAN+rVV10, 0.33 (29%) in optB88-vdW and 0.29 (25%) in RPBE. In rev-vdW-DF2, all of them were too strong. RPBE's error is mostly that of NH₃ and two alkanes, which it binds too weakly or not at all. In rev-vdW-DF2, 7 differences between them of over 0.2 eV (0.61 on average) were 25% off, and 100% had the right sign. So rev-vdW-DF2 missed our pass mark (0.2 eV and 25%, with differences under 50% off and 85% right in sign). Trends between faces are barely tested. No measured case had a halogen, a precursor or a large ligand, or was on Mo or a compound.", "A random 75 early fragments were searched again, about three times as hard and from another seed. In rev-vdW-DF2 that found a state over 0.1 eV lower (3% of a mean formation energy) in 6 of them, by at most 0.8 eV. The larger ones among them had had about 50 to 65 starts on PET-MAD, where later ones have 112."], "first_starts_that_became_something_else_on_PET-MAD": {"CHCCCCC*": 5, "cyclo[C(C)C(CCH)C]*": 2, "cyclo[C(CCH)CCC]*": 1}, "formation_energy_eV": {"reaction": "6 CH4(g) → CHCC(C)CC* + 11.5 H2(g)", "rev-vdW-DF2": 7.16, "r²SCAN+rVV10": 7.94, "optB88-vdW": 7.44, "RPBE": 9.24, "range": "2.08 eV, 26% of their mean size (0.78 eV without RPBE)", "signs": "agree"}, "in_rev-vdW-DF2": {"bonded": "C to 4 Ru; C to 2 Ru (×3); C to 1 Ru; C to 3 Ru", "bonds_to_the_slab_Å": {"C1–Ru(s)": [2.03, 2.03, 2.45, 2.46], "C2–Ru(s)": [2.06, 2.23], "C3–Ru(s)": [2.13], "C4–Ru(s)": [1.95, 2.02, 2.52], "C5–Ru(s)": [2.09, 2.19], "C6–Ru(s)": [2.04, 2.26]}, "own_bonds_Å": {"C1–C2": 1.38, "C2–C3": 1.46, "C3–C4": 1.46, "C3–C5": 1.45, "C5–C6": 1.37, "C6–H7": 1.09}, "bader_charge_e": -1.53, "bader_charges_e": {"C1": -0.41, "C2": -0.28, "C3": 0.01, "C4": -0.42, "C5": -0.3, "C6": -0.24, "H7": 0.1}, "work_function_eV": {"clean": 5.2, "with_it": 5.01}, "d_band_centre_of_the_bonded_atoms_when_clean_eV": -1.38, "largest_move_of_a_slab_atom_Å": 0.17, "wavenumbers_cm-1": "173 208 273 314 340 375 430 451 505 525 566 591 654 692 809 958 1002 1136 1357 1452 3055", "poses_and_their_eV_above_it_on_the_structures_mesh": [["C to 4 Ru; C to 2 Ru (×3); C to 1 Ru; C to 3 Ru", 0.0], ["C to 4 Ru; C to 2 Ru (×3); C to 1 Ru; C to 3 Ru", 0.15], ["C to 3 Ru (×2); C to 2 Ru (×3); C to 1 Ru", 0.23], ["C to 4 Ru; C to 2 Ru (×2); C to 1 Ru (×2); C to 3 Ru", 0.28], ["C to 3 Ru (×3); C to 2 Ru (×2); C to 1 Ru", 0.43]], "structure_Å": "C1 0.00 0.00 1.03; C2 -0.09 -1.28 1.53; C3 0.81 -2.42 1.72; C4 0.19 -3.59 1.11; C5 2.24 -2.25 1.58; C6 3.39 -1.52 1.74; H7 4.02 -1.44 2.63; Ru(s) 1.23 1.03 -0.21; Ru(s) 1.17 -1.71 -0.26; Ru(s) -1.43 1.08 0.07; Ru(s) -1.54 -1.69 0.11; Ru(s) 1.22 -4.50 -0.27; Ru(s) -1.37 -4.43 0.15; Ru(s) 3.48 -3.10 0.12; Ru(s) 3.51 -0.31 0.10"}, "run_times": ["a search for a fragment's poses with the learned potential PET-MAD (63 atoms): 428 s on 16 vCPUs (Intel Xeon).", "relaxations with a learned potential, and not DFT (63 atoms): 15 s on one shared H100.", "rev-vdW-DF2 relaxation of a slab, 6 runs (56 to 63 atoms): 27 to 183 s each on 16 vCPUs (AMD EPYC, Intel Xeon).", "rev-vdW-DF2 single point on a slab, with a search for lower electronic states, 3 runs (56 to 63 atoms): 19 to 355 s each on 16 vCPUs (AMD EPYC, Intel Xeon).", "r²SCAN+rVV10 single point on a slab, with a search for lower electronic states, 2 runs (56 to 63 atoms): 134 s each on 16 vCPUs (AMD EPYC).", "optB88-vdW single point on a slab, with a search for lower electronic states, 2 runs (56 to 63 atoms): 27 to 45 s each on 16 vCPUs (AMD EPYC).", "RPBE single point on a slab, with a search for lower electronic states, 2 runs (56 to 63 atoms): 31 to 65 s each on 16 vCPUs (AMD EPYC, Intel Xeon).", "rev-vdW-DF2 force constants of an adsorbate by finite differences in the DFT code, 2 runs (63 atoms): 426 to 546 s each on 16 vCPUs (Intel Xeon)."]}